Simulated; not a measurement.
{"formula": "CeS2", "space_group": "Pnma", "property": "a calculation that gave no result", "of": {"calculation": "harmonic phonons", "settings": {"functional": "r2SCAN", "listed": true}}, "method": {"name": "harmonic phonons, for the crystal as relaxed in r²SCAN", "program": "dft"}, "notes": ["The remaining notes are on the crystal's structure and ground state.", "r²SCAN leaves the 4f electron of trivalent Ce at the Fermi level, which can make an insulator a metal. A partly filled 4f shell has several states in r²SCAN, and a calculation can end in one that is up to 0.1 eV per atom above the lowest.", "r²SCAN can give a metal moments that are too large, or that the real one lacks, and can choose the wrong order."], "caution": "The crystal's structure or ground state is in some doubt; see the notes after the results.", "structure": {"cell": {"a": 8.08, "b": 16.289, "c": 4.106}, "sites": [["Ce", "8d", 0.1293, 0.1115, 0.2197], ["S", "4c", 0.1018, 0.25, 0.6612], ["S", "4c", 0.3937, 0.25, 0.1459], ["S", "8d", 0.1252, 0.5671, 0.241]], "relaxed_in": "r²SCAN", "starting_structure": "a calculated one from the Materials Project"}, "ground_state": {"method": "r²SCAN", "program": "dft", "energy_above_hull_meV_per_atom": 7, "magnetic_order": "ferromagnetic", "kind_of_order_is_decided_in_this_method": false}, "notes_on_the_results": {"notes": ["It was stopped before it finished.", "The remaining notes are on the crystal's structure and ground state.", "The magnetic order is undecided, since the lowest states are too close to rank with confidence.", "The ground state's bands, in r²SCAN, touch or overlap only slightly, and that functional can close a real gap."]}, "run_times": {"this_calculation": ["r²SCAN single point, 20 runs (24 atoms, 96 k-points, spin-polarised): 12 min to 2.5 h each on 16 vCPUs, summing to 32 h.", "r²SCAN single point, with its SCF unconverged, 38 runs (spin-polarised): from 33 min (24 atoms, 96 k-points) to 2.6 h (48 atoms, 48 k-points) on 16 vCPUs, summing to 78 h.", "Together these used 1758 vCPU-hours."]}}